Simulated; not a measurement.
{"formula": "Ba3CaPdO6", "space_group": "R-3c", "property": "surface energy and band edges", "of": {"face": "(1 1 -2 0)", "termination": "2 Ba, with 2 O at 0.23 Å beneath it as cut"}, "method": {"name": "r²SCAN on a slab, with HSE06 for the band edges that are marked so", "program": "dft", "known_error": "In our tests on ten faces, ionisation energies were on average 0.4 eV off in HSE06 and 0.8 in r²SCAN, and up to 1.1 and 1.7 too low (MgO), and seven faces' affinities 0.3 and 0.4 eV off on average, and up to 0.9 and 1.2; the surface energy is untested."}, "notes": ["The band edges are the crystal's own, and leave out the face's states in the gap.", "The cut breaks 23.1 Ba–O (2.69 to 2.87 Å) bonds per nm², for the two new faces together.", "The slab is bare and stoichiometric. A learned potential (PET-OMat) chose its cut and starting positions, from which r²SCAN relaxed it, with its middle held. A reconstruction may have been missed.", "The remaining notes are on the crystal's structure and ground state.", "In our tests on compounds of Rh, Ir, Pd, Pt or Au with oxygen or a halogen, the gap in r²SCAN was typically 30 to 50% narrower than HSE06's, which may itself be too wide."], "structure": {"cell": {"a": 10.237, "c": 11.727}, "sites": [["Ba", "18e", 0.3635, 0, 0.25], ["Ca", "6a", 0, 0, 0.25], ["Pd", "6b", 0, 0, 0], ["O", "36f", 0.0181, 0.1684, 0.3935]], "relaxed_in": "r²SCAN", "starting_structure": "a guess, made by putting other elements into another crystal's structure, and relaxing or resizing it with learned potentials", "slab": {"atoms": 66, "thickness_A": 15.4, "surface_cell": {"a": 7.09, "b": 9.8, "gamma": 93.6}}}, "values": {"surface_energy_J_per_m2": 0.85, "ionisation_energy_eV": 3.34, "electron_affinity_eV": 1.16, "ionisation_energy_hse06_eV": 4.17, "electron_affinity_hse06_eV": 0.67, "gap_at_face_eV": 2.05, "filled_surface_states_above_valence_top_eV": 0.13, "tensile_surface_stress_averaged_over_directions_N_per_m": 1.4, "outer_atoms_move_out_from_slab_middle_A": {"Ba": -0.16}}, "ground_state": {"method": "r²SCAN", "program": "dft", "energy_above_hull_meV_per_atom": 0, "magnetic_order": "none"}, "run_times": {"this_property": ["The learned potential PET-OMat, first guess at the structure, which DFT may not use (22 atoms): 10 s on 4 vCPUs (AMD EPYC).", "The learned potential PET-OMat, screening and relaxations of candidate slabs, 3 runs (at most 128 atoms): from 70 s (1 face) to 3.4 min (12 faces) on 16 vCPUs, summing to 6.6 min.", "r²SCAN relaxation in a fixed cell, 6 runs (cell with vacuum): from 22 s (44 atoms, 6 k-points, 5 steps) to 3.0 min (110 atoms, 9 k-points, 6 steps) on 16 vCPUs (AMD EPYC), summing to 6.8 min.", "r²SCAN single point, 10 runs (cell with vacuum): from 14 s (44 atoms, 9 k-points) to 1.8 min (110 atoms, 9 k-points) on 16 vCPUs (AMD EPYC), summing to 7.5 min.", "r²SCAN single point, 6 runs: from 20 s (22 atoms, 54 k-points) to 57 s (44 atoms, 4 k-points, cell with vacuum) on 4 vCPUs, summing to 3.3 min.", "r²SCAN single point with band energies, 3 runs (cell with vacuum): from 35 s (66 atoms, 9 k-points, bands at 17 k-points) to 4.1 min (110 atoms, 9 k-points, bands at 14 k-points) on 16 vCPUs (AMD EPYC), summing to 6.5 min.", "r²SCAN single point with band energies, 2 runs (22 atoms, bands at 1 k-point): 15 s (3×3×3 k-mesh) and 23 s (32 k-points) on 4 vCPUs (Intel Xeon).", "HSE06 single point with band energies (22 atoms, 32 k-points, bands at 1 k-point): 30 s on 16 vCPUs (AMD EPYC).", "HSE06 single point, 3 runs (cell with vacuum): from 83 s (44 atoms, 4 k-points) to 1.8 min (66 atoms, 4 k-points) on 16 vCPUs, summing to 4.9 min.", "Together these used 9.0 vCPU-hours.", "These runs were for 3 cuts of its faces together."]}}